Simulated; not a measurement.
{"formula": "CuAl2(SeO3)4", "space_group": "P2_1/c", "property": "magnetic ground state among collinear orders", "method": {"name": "r²SCAN+U+rVV10 (U = 3 eV on Cu)", "program": "dft", "known_error": "It can choose the wrong order, or give one to a crystal that really has none, and on three antiferromagnets of divalent Cu in our tests, r²SCAN with a U made the strongest coupling 1.3 to 1.9 times the measured one. Its competing phases and elements may have used any of our builds. Put on one zero, their energies agreed within 0.13 meV per atom in nine of ten, but about one magnetic run in fifty ended in another state."}, "notes": ["The moments are spins alone, and a site's is that within a sphere whose radius is about 0.4 of its atom's shortest bond.", "A label such as Cu1 counts that element's sites, in the structure's order.", "In our tests on ten oxides and oxychlorides of divalent Cu, the gap in r²SCAN with a U missed measured ones by 0.4 eV on average, and was from 1.0 too narrow to 0.4 too wide."], "caution": "Some of these results are doubtful; see the notes after them.", "structure": {"cell": {"a": 16.624, "b": 4.501, "c": 14.632, "beta": 115.43}, "sites": [["Cu", "2a", 0, 0, 0], ["Cu", "2b", 0.5, 0, 0], ["Al", "4e", 0.0768, 0.0812, 0.7274], ["Al", "4e", 0.4216, 0.6016, 0.1533], ["Se", "4e", 0.1077, 0.6064, 0.9011], ["Se", "4e", 0.181, 0.5689, 0.6635], ["Se", "4e", 0.3184, 0.094, 0.9879], ["Se", "4e", 0.3934, 0.1299, 0.2976], ["O", "4e", 0.0093, 0.7494, 0.3965], ["O", "4e", 0.04, 0.114, 0.2982], ["O", "4e", 0.0941, 0.7015, 0.1461], ["O", "4e", 0.1288, 0.0871, 0.0467], ["O", "4e", 0.1414, 0.6244, 0.3466], ["O", "4e", 0.1742, 0.1941, 0.2438], ["O", "4e", 0.3226, 0.6828, 0.5699], ["O", "4e", 0.3573, 0.0996, 0.7106], ["O", "4e", 0.3691, 0.563, 0.4203], ["O", "4e", 0.4077, 0.1907, 0.5591], ["O", "4e", 0.4588, 0.5889, 0.7569], ["O", "4e", 0.4932, 0.23, 0.8871]], "relaxed_in": "r²SCAN+U+rVV10 (U = 3 eV on Cu)", "starting_structure": "a guess, made by putting other elements into another crystal's structure, and relaxing or resizing it with learned potentials"}, "values": {"magnetic_order": "antiferromagnetic", "kind_of_order_is_decided_in_this_method": false, "net_moment_μB_per_formula_unit": 0.0, "site_moments_μB": {"Cu1": [0.73, -0.73], "Cu2": [0.72, -0.72], "O1": [0.05, -0.05], "O4": [0.06, -0.06], "O9": [0.06, -0.06], "O12": [0.05, -0.05]}, "list_of_orders": [{"order": "the ground state's order (spins opposed in none of the Cu1–Cu1 pairs at 4.50 Å, all at 7.65 Å, all of the Cu2–Cu2 pairs at 7.65 Å and all of the Cu1–Cu2 pairs at 8.31 Å)", "energy_meV_per_magnetic_atom": -0.2}, {"order": "spins opposed in none of the Cu1–Cu1 pairs at 4.50 Å, all at 7.65 Å, all of the Cu2–Cu2 pairs at 7.65 Å and half of the Cu1–Cu2 pairs at 8.31 Å", "energy_meV_per_magnetic_atom": -0.2}, {"order": "spins opposed in none of the Cu1–Cu1 pairs at 4.50 Å, half at 7.65 Å, half of the Cu2–Cu2 pairs at 7.65 Å and all of the Cu1–Cu2 pairs at 8.31 Å", "energy_meV_per_magnetic_atom": -0.2}, {"order": "spins opposed in all of the Cu1–Cu1 pairs at 4.50 Å, half at 7.65 Å, half of the Cu2–Cu2 pairs at 7.65 Å and all of the Cu1–Cu2 pairs at 8.31 Å", "energy_meV_per_magnetic_atom": -0.2}, {"order": "parallel spins", "energy_meV_per_magnetic_atom": 0}]}, "ground_state": {"method": "r²SCAN+U+rVV10", "program": "dft", "energy_above_hull_meV_per_atom": 5}, "notes_on_the_results": {"notes": ["By their coarse meshes of k-points, the list's energies can be several meV off.", "The lowest orders that were compared lie within 1 meV per magnetic atom of each other, so in this method the crystal would order only below about 10 K, if at all, unless other pairs of spins couple more strongly.", "The magnetic order is undecided, since the lowest states are too close to rank with confidence. One of them has a net moment of 1.0 μB per formula unit, and the values are for another. Spins are parallel out to 4.50 Å, and opposed in all of the Cu1–Cu1 pairs at 7.65 Å and in all of the Cu2–Cu2 pairs at 7.65 Å. The spins form alternating (1 0 −1) layers, 6.5 Å apart.", "This is the lowest state found from 15 collinear starts. The list's distances and energies, per Cu, are from rougher runs with fewer k-points, on the structure relaxed from parallel spins. With the full k-points, and relaxed only where that promised a gain, this state lies 0.2 meV per Cu below parallel spins. Relaxing this order promised next to no gain, so its structure is the one to which the parallel start relaxed. The gap depends on the order: in r²SCAN+U+rVV10 and on the same k-points, another state, with a net moment of 1.0 μB per formula unit, has a gap that is 0.15 eV narrower. The list leaves out further states, from −0.2 up.", "The electrons with a U may settle in several states, and this is the lowest that a search found in this cell."]}}